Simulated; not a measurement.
{"formula": "Fe2Rh5Al", "space_group": "Pbam", "property": "plasma frequency and Fermi velocity", "method": {"name": "r²SCAN", "program": "The DFT code and BoltzTraP2 26.3.1", "known_error": "In our tests on 28 metals, its plasma frequencies missed the measured ones by 13% in the median and were mostly too high, most of all in the magnets Fe and FeSn, at 1.7 and 2.6 times the measured."}, "notes": ["BoltzTraP2 interpolated the bands from 2891 irreducible k-points. The sums over the Fermi surface are at 300 K, without spin–orbit coupling. The plasma frequency is Drude's, unscreened. All electrons are taken to have one mean free path λ, which isn't calculated. Correlations that make electrons heavier are left out.", "These are the figures of the magnetic order that is given, and can change much with that order.", "The remaining notes are on the crystal's structure and ground state.", "r²SCAN puts the magnetic metals Cr, Fe and Co too low in energy beside many of their compounds, so one that has been made can seem unstable, most of all where that element is among its competing phases.", "r²SCAN can give a metal moments that are too large, or that the real one lacks, and can choose the wrong order."], "caution": "The crystal's structure or ground state is in some doubt; see the notes after the results.", "values": {"plasma_frequency_eV": 3.11, "rms_fermi_velocity_1e5_m_per_s": 2.94, "resistivity_times_mean_free_path_1e-16_ohm_m2": 16.6, "lowest_plasma_frequency_eV": 2.83, "highest_plasma_frequency_eV": 3.47, "resistivity_times_mean_free_path_along_best_axis_1e-16_ohm_m2": 14.0, "resistivity_times_mean_free_path_along_worst_axis_1e-16_ohm_m2": 21.0, "spin_polarisation_of_current_percent": 27}, "structure": {"cell": {"a": 5.223, "b": 10.157, "c": 4.071}, "sites": [["Fe", "4g", 0.1673, 0.134, 0], ["Rh", "2b", 0, 0, 0.5], ["Rh", "4g", 0.1772, 0.3878, 0], ["Rh", "4h", 0.1151, 0.7372, 0.5], ["Al", "2d", 0, 0.5, 0.5]], "relaxed_in": "r²SCAN", "starting_structure": "a calculated one from the Alexandria database"}, "ground_state": {"method": "r²SCAN", "program": "dft", "energy_above_hull_meV_per_atom": 51, "magnetic_order": "ferromagnetic"}, "notes_on_the_results": {"notes": ["The plasma frequency is 3.47 eV along a, 3.00 along c and 2.83 along b, with a root mean square of 3.11.", "The resistivity times λ is 14.0 × 10⁻¹⁶ Ω m² along a, 16.3 along c and 21.0 along b, with a harmonic mean of 16.6.", "The mean plasma frequency is 2.48 eV for the majority spin and 1.88 eV for the minority spin, which add in squares. In these sums the two spins have 0.31 and 0.27 states per eV and atom, with root-mean-square velocities of 3.21 and 2.60 × 10⁵ m/s. With one relaxation time, the current's spin polarisation is 27%, in favour of the majority spin.", "The remaining notes are on the crystal's structure and ground state.", "The ground state leaves out spin–orbit coupling, which is strong on Rh, and can change or remove the moments, and with them the order and any gap."]}, "run_times": {"this_property": ["r²SCAN single point with band energies, 28 runs (16 atoms, 400 k-points, spin-polarised): from 24 s (bands at 263 k-points) to 1.7 min (bands at 262 k-points) on 16 vCPUs, summing to 26 min.", "BoltzTraP2, band interpolation and Boltzmann transport, 5 runs (16 atoms, 22 bands): from 9 s (80 irreducible k-points) to 83 s (2,891 irreducible k-points) on 4 vCPUs (Intel Xeon), summing to 2.2 min.", "Together these used 7.2 vCPU-hours."]}}